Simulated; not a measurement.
{"formula": "Ba2BiZnO5", "space_group": "Cmc2_1", "property": "band gap", "method": {"name": "HSE06, without phonons or spin–orbit coupling, but for the values that name the coupling", "program": "dft", "known_error": "In our tests HSE06 closed several narrow gaps, of up to 0.3 eV, and an optical one of 0.75 eV. A zero can also be false where the real crystal has a lower symmetry."}, "notes": ["The calculation keeps the crystal's symmetry, so it could miss a gap that needs orbitals or charges to order, or atoms to pair."], "caution": "The crystal's structure or ground state is in some doubt; see the notes after the results.", "values": {"band_gap_eV": 0.0, "band_gap_with_spin_orbit_eV": 0.0}, "structure": {"cell": {"a": 3.572, "b": 15.102, "c": 11.089}, "sites": [["Ba", "4a", 0, 0.1012, 0], ["Ba", "4a", 0, 0.1277, 0.3695], ["Bi", "4a", 0, 0.209, 0.6633], ["Zn", "4a", 0, 0.4546, 0.2371], ["O", "4a", 0, 0.0528, 0.6589], ["O", "4a", 0, 0.2865, 0.0349], ["O", "4a", 0, 0.3138, 0.2896], ["O", "4a", 0, 0.35, 0.6823], ["O", "4a", 0, 0.4976, 0.8962]], "relaxed_in": "r²SCAN", "starting_structure": "a calculated one from the Alexandria database"}, "ground_state": {"method": "r²SCAN", "program": "dft", "energy_above_hull_meV_per_atom": 101, "band_gap_eV": 0.0, "band_gap_with_spin_orbit_eV": 0.0, "magnetic_order": "none"}, "notes_on_the_results": {"notes": ["When HSE06 is made self-consistent with spin–orbit coupling, there is still no gap.", "The remaining notes are on the crystal's structure and ground state.", "By the formula's charges, its Bi has a partly filled s shell, so in the real crystal those ions may split into two valences and open a gap. In our tests BaBiO₃, SrBiO₃ and BiO₂ were metals with one Bi site, but had gaps in lower forms with two."]}, "run_times": {"this_property": ["HSE06 single point with band energies (18 atoms, 81 k-points, bands at 10 k-points): 64 s on 16 vCPUs (AMD EPYC).", "r²SCAN+SOC single point with band energies (18 atoms, 120 k-points, with a search for the band edges over many further k-points): 50 s on 16 vCPUs (AMD EPYC).", "HSE06+SOC single point with band energies (18 atoms, 81 k-points, bands at 3 k-points): 5.9 min on 32 vCPUs (AMD EPYC).", "Together these used 3.7 vCPU-hours."]}}